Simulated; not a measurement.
{"formula": "K2YNb5O15", "space_group": "P4/mbm", "property": "orbital make-up of the electronic states", "method": {"name": "r²SCAN, with Löwdin's projections of the states", "program": "our DFT code", "known_error": "In our tests on 61 crystals, our DFT code and VASP agreed within 0.05 eV on a centre and 1 point on a share nine times in ten, but another choice of orbitals often changes a share by 10 to 60% of itself, and typically moves a centre by 0.1 eV, or by 0.3 for an early metal's d and 0.7 for a metal's p."}, "notes": ["Our DFT code projects the states on free atoms' orbitals, made orthogonal by Löwdin's method, and our own script averages over energy, so counts and shares are approximate.", "A shell's centre is the mean energy of the middle 80% of its filled states, over all its element's atoms, and its marks are the means around their 10% and 90% points. Its count includes its share of the bonds, so a formally empty shell has one too.", "What a shell has below the lowest energy that is counted, as in the 2s bands of N, O and F, is left out, so its count can be short.", "Energies are from the valence-band top, and states are counted down to −12 eV, or −17 for K 3p. A shell may have gaps between its marks, so its centre is a mean and needn't be a level. Weight in a distant band can pull a mark far out, and the centre too.", "The shares of the highest filled and the lowest empty state are means over any states that are degenerate with them. Those within 0.3 eV can differ, since a flatter band nearby can outweigh that state.", "The rest of the states lies in shells that aren't named, such as most elements' outer s, or in no orbital, as between the atoms. Most metals' empty p shells aren't projected on, so their neighbours' counts and shares take in part of that weight.", "The d shell of Y is wide enough to take in part of the neighbours' states, so its weight in the filled states can be too high.", "The remaining notes are on the crystal's structure and ground state.", "The gap in r²SCAN is typically 20 to 30% too narrow, by our tests."], "values": {"filled_shells": {"K 3p": {"electrons_per_atom": 6.0, "centre_eV": -11.63, "lower_mark_eV": -11.7, "upper_mark_eV": -11.6}, "Y 4d": {"electrons_per_atom": 1.0, "centre_eV": -2.79, "lower_mark_eV": -4.8, "upper_mark_eV": -0.9}, "Nb 4d": {"electrons_per_atom": 2.5, "centre_eV": -3.99, "lower_mark_eV": -5.4, "upper_mark_eV": -2.1}, "O 2p": {"electrons_per_atom": 4.9, "centre_eV": -2.44, "lower_mark_eV": -4.8, "upper_mark_eV": -0.7}}, "shares_within_0.3_eV_of_the_valence_band_top_percent": {"O 2p": 97, "Nb 4d": 1, "Y 4d": 1, "the rest": 1}, "shares_within_0.3_eV_of_the_conduction_band_bottom_percent": {"Nb 4d": 90, "O 2p": 8, "Y 4d": 1, "the rest": 1}, "shares_of_the_highest_filled_state_percent": {"O 2p": 98, "Y 4d": 1, "the rest": 1}, "shares_of_the_lowest_empty_state_percent": {"Nb 4d": 93, "O 2p": 6, "Y 4d": 1, "the rest": 1}}, "structure": {"cell": {"a": 12.556, "c": 3.901}, "sites": [["K", "4g", 0.1703, 0.6703, 0], ["Y", "2a", 0, 0, 0], ["Nb", "2c", 0, 0.5, 0.5], ["Nb", "8j", 0.0764, 0.2124, 0.5], ["O", "2d", 0, 0.5, 0], ["O", "4h", 0.283, 0.783, 0.5], ["O", "8i", 0.0774, 0.1871, 0], ["O", "8j", 0.0017, 0.658, 0.5], ["O", "8j", 0.0592, 0.8688, 0.5]], "relaxed_in": "r²SCAN", "starting_structure": "a calculated one from the Materials Cloud three-dimensional crystals database, as copied in the data set Massive Atomic Diversity"}, "ground_state": {"method": "r²SCAN", "program": "our DFT code", "energy_above_hull_meV_per_atom": 33, "magnetic_order": "none"}, "notes_on_the_results": {"notes": ["The highest energy at which K 3p holds most of the states is −11.53 eV, and the next band begins 5.85 eV above that.", "The remaining notes are on the crystal's structure and ground state.", "Another structure of this formula, one from the Materials Project in space group Cmmm, lies 17 meV per atom below the crystal."]}, "run_times": {"this_property": ["Our DFT code, r²SCAN single point with density of states (46 atoms, 63 k-points, 350-point k-mesh for the density of states): 63 s on 16 vCPUs (Intel Xeon)."]}}